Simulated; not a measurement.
{"formula": "Sr2Fe3O3S2", "space_group": "Pbam", "property": "band gap", "method": {"name": "HSE06, without phonons or spin–orbit coupling", "program": "dft", "known_error": "In our tests on 44 magnetic insulators of 3d metals, HSE06 missed the measured gap, mostly an edge of absorption, by 0.7 eV on average, and was usually too wide."}, "notes": ["Whether the gap is direct is judged in the zone of the magnetic cell, which is twice as large as the crystal's primitive cell and folds its bands.", "Excitations within a partly filled d shell can absorb light far below this gap.", "The remaining notes are on the crystal's structure and ground state.", "r²SCAN can choose the wrong magnetic order, or give one to a crystal that really has none.", "r²SCAN puts the magnetic metals Cr, Fe and Co too low in energy beside many of their compounds, so this crystal's energy above the hull may be too high."], "caution": "The crystal's structure or ground state is in some doubt; see the notes after the results.", "values": {"band_gap_eV": 3.09, "gap_type": "indirect, but nearly direct", "least_direct_gap_eV": 3.12}, "structure": {"cell": {"a": 7.653, "b": 9.904, "c": 3.922}, "sites": [["Sr", "4g", 0.0909, 0.3417, 0], ["Fe", "2a", 0, 0, 0], ["Fe", "4h", 0.2469, 0.5851, 0.5], ["O", "2d", 0, 0.5, 0.5], ["O", "4g", 0.2325, 0.091, 0], ["S", "4h", 0.1008, 0.8404, 0.5]], "relaxed_in": "r²SCAN", "starting_structure": "a calculated one from the Open Quantum Materials Database"}, "ground_state": {"method": "r²SCAN", "program": "dft", "energy_above_hull_meV_per_atom": 74, "band_gap_eV": 0.79, "magnetic_order": "antiferromagnetic"}, "notes_on_the_results": {"notes": ["The remaining notes are on the crystal's structure and ground state.", "In its magnetic order, a distortion shifts atoms by up to 0.08 Å, which is averaged out in the structure that is given."]}, "run_times": {"this_property": ["HSE06 single point with band energies (40 atoms, 16 k-points, bands at 4 k-points, spin-polarised): 2.8 min on 32 vCPUs (AMD EPYC)."]}}